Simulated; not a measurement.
{"formula": "Zr2CoNi6", "space_group": "C2/m", "property": "relaxed structure and formation energy", "method": {"name": "r²SCAN", "program": "dft", "known_error": "On magnetic metals in our tests, it missed measured formation enthalpies by 0.08 eV per atom and volumes by 2% on average. Its competing phases and elements may have used any of our builds. Put on one zero, their energies agreed within 0.13 meV per atom in nine of ten, but about one magnetic run in fifty ended in another state."}, "notes": ["A learned potential took the relaxation's first steps, and DFT finished it. No distortion of lower symmetry was looked for, except any that an order of spins or orbitals brings, so the crystal may be unstable against one.", "The hull is built from a list of measured and predicted phases of these elements, in the same method. Most of those were relaxed by a learned potential and then loosely by DFT, which in a few left the potential's cell as it was.", "In our tests the cohesive energies of 22 transition metals missed by 0.4 eV per atom on average, and a compound carries its elements' errors in proportion.", "The states at the Fermi level are averaged over about 0.1 eV.", "A label such as Ni1 counts that element's sites, in the structure's order.", "The formation energy is relative to ω-Zr (lower in r²SCAN than its usual form), ferromagnetic fcc Co (lower in r²SCAN than its usual form) and ferromagnetic fcc Ni.", "Our list of phases has no other structure of this formula, so none was compared.", "r²SCAN puts the magnetic metals Cr, Fe and Co too low in energy beside many of their compounds, so one that has been made can seem unstable, most of all where that element is among its competing phases. In our tests, the formation energies of CoSb, Co₂P, Zr₂Co, HfCo₂, FeGe, FeSi and Cr₃Si lay about 0.1 to 0.2 eV per atom above measured ones, but those of Pt's alloys with Cr or Fe (CrPt₃, FePt, FePt₃ and Fe₃Pt) lay about as far below.", "r²SCAN can give a metal moments that are too large, or that the real one lacks, and can choose the wrong order."], "caution": "Some of these results are doubtful; see the notes after them.", "values": {"formation_energy_eV_per_atom": -0.357, "energy_above_hull_meV_per_atom": 35, "cohesive_energy_eV_per_atom": 5.25, "band_gap_eV": 0.0, "states_at_fermi_level_per_eV_per_atom": 0.82, "unenhanced_sommerfeld_coefficient_mJ_per_K2_per_mol_of_atoms": 1.93, "density_g_per_cm3": 8.62, "volume_Å3_per_atom": 12.71, "magnetic_order": "ferromagnetic", "kind_of_order_is_decided_in_this_method": false, "net_moment_μB_per_formula_unit": 2.27, "dimensions_of_bonding": 3, "is_polar": false, "nearest_neighbours_Å": {"Co–Ni": 2.34, "Ni–Ni": 2.34, "Zr–Ni": 2.7}, "neighbours": {"Zr": "12 Ni at 2.70 to 2.87 Å, 2 Co at 2.83 and 2.88 Å and 2 Zr at 3.24 and 3.29 Å", "Co": "8 Ni (4 at 2.34 and 4 at 2.48 Å) and 4 Zr (2 at 2.83 and 2 at 2.88 Å) [icosahedron]", "Ni1": "6 Ni (2 at 2.34, 2 at 2.47 and 2 at 2.48 Å), 2 Co at 2.34 Å and 4 Zr (2 at 2.85 and 2 at 2.87 Å) [icosahedron]", "Ni2": "7 Ni at 2.42 to 2.70 Å, 1 Co at 2.48 Å and 4 Zr at 2.70 to 2.77 Å"}, "lowest_mixture_of_other_formulas": [{"formula": "ZrNi3", "space_group": "P6_3/mmc", "share_of_atoms": 0.889, "formation_energy_eV_per_atom": -0.441, "structure_is_from": "the Materials Project"}, {"formula": "Co", "share_of_atoms": 0.111}], "energy_above_that_mixture_meV_per_atom": 35}, "structure": {"cell": {"a": 4.673, "b": 8.105, "c": 6.265, "beta": 105.39}, "sites": [["Zr", "4i", 0.3964, 0, 0.7274], ["Co", "2a", 0, 0, 0], ["Ni", "4e", 0.25, 0.25, 0], ["Ni", "8j", 0.1204, 0.1668, 0.3438]], "relaxed_in": "r²SCAN", "before_relaxation": {"source": "a calculated one, made by putting other elements into a structure from the Materials Project or the Crystallography Open Database and relaxing it with the learned potential PET-OMat", "space_group": "C2/m", "cell": {"a": 4.67, "b": 8.188, "c": 6.258, "beta": 105.37}, "sites": [["Zr", "4i", 0.3953, 0, 0.7304], ["Co", "2a", 0, 0, 0], ["Ni", "4e", 0.25, 0.25, 0], ["Ni", "8j", 0.1235, 0.1654, 0.3437]]}}, "notes_on_the_results": {"notes": ["The magnetic order is undecided, since the lowest states are too close to rank with confidence."]}, "run_times": {"relaxation_and_ground_state": ["The learned potential PET-OMat, first guess at the structure, which DFT may not use (9 atoms): 12 s on 4 vCPUs (AMD EPYC).", "r²SCAN single point, 2 runs (9 atoms): 14 s (80 k-points, spin-polarised) and 20 s (432 k-points, light settings) on 4 vCPUs (AMD EPYC).", "r²SCAN single point, 16 runs (spin-polarised): from 12 s (9 atoms, 432 k-points, light settings) to 1.8 min (36 atoms, 160 k-points, light settings) on 16 vCPUs (AMD EPYC), summing to 7.3 min.", "r²SCAN relaxation (9 atoms, 384 k-points, spin-polarised, 5 steps): 24 s on 16 vCPUs (AMD EPYC).", "r²SCAN single point with band energies (9 atoms, 768 k-points, bands at 509 k-points, spin-polarised): 41 s on 16 vCPUs (AMD EPYC).", "Together these used 2.3 vCPU-hours."]}}